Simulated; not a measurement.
{"formula": "C13H15NO", "space_group": "P-1", "property": "orbital make-up of the electronic states", "method": {"name": "r²SCAN+rVV10, with Löwdin's projections of the states", "program": "our DFT code", "known_error": "In our tests on 61 crystals, our DFT code and VASP agreed within 0.05 eV on a centre and 1 point on a share nine times in ten, but another choice of orbitals often changes a share by 10 to 60% of itself, and typically moves a centre by 0.1 eV, or by 0.3 for an early metal's d and 0.7 for a metal's p."}, "notes": ["Our DFT code projects the states on free atoms' orbitals, made orthogonal by Löwdin's method, and our own script averages over energy, so counts and shares are approximate.", "A shell's centre is the mean energy of the middle 80% of its filled states, over all its element's atoms, and its marks are the means around their 10% and 90% points. Its count includes its share of the bonds, so a formally empty shell has one too.", "Energies are from the valence-band top, and states are counted down to −12 eV. A shell may have gaps between its marks, so its centre is a mean and needn't be a level. Weight in a distant band can pull a mark far out, and the centre too.", "The shares of the highest filled and the lowest empty state are means over any states that are degenerate with them. Those within 0.3 eV can differ, since a flatter band nearby can outweigh that state.", "The rest of the states lies in shells that aren't named, such as most elements' outer s, or in no orbital, as between the atoms.", "The remaining notes are on the crystal's structure and ground state.", "In a crystal of molecules, the gap in r²SCAN+rVV10 was typically 35 to 45% narrower than by G₀W₀ in our tests."], "caution": "Some of these results are doubtful; see the notes after them.", "structure": {"cell": {"a": 7.894, "b": 8.657, "c": 8.614, "alpha": 69.19, "beta": 76.76, "gamma": 64.59}, "sites": [["C", "2i", 0.0052, 0.2965, 0.4213], ["C", "2i", -0.0018, 0.1927, 0.0421], ["C", "2i", 0.0201, 0.4201, 0.7789], ["C", "2i", 0.0878, 0.6934, 0.1222], ["C", "2i", 0.0908, 0.4134, 0.315], ["C", "2i", 0.1156, 0.1166, 0.5313], ["C", "2i", 0.1901, 0.6451, 0.5794], ["C", "2i", 0.2116, 0.3646, 0.7837], ["C", "2i", 0.2111, 0.1058, 0.0198], ["C", "2i", 0.2883, 0.5528, 0.1182], ["C", "2i", 0.2938, 0.4003, 0.2826], ["C", "2i", 0.2994, 0.4798, 0.681], ["C", "2i", 0.4498, 0.2224, 0.2715], ["H", "2i", 0.0223, 0.052, 0.6132], ["H", "2i", 0.0341, 0.723, 0.8767], ["H", "2i", 0.055, 0.9126, 0.8891], ["H", "2i", 0.0804, 0.7811, 0.1918], ["H", "2i", 0.2134, 0.0285, 0.4576], ["H", "2i", 0.2, 0.1277, 0.6085], ["H", "2i", 0.2597, 0.7331, 0.4975], ["H", "2i", 0.3114, 0.5, 0.0134], ["H", "2i", 0.3191, 0.4356, 0.3833], ["H", "2i", 0.3956, 0.606, 0.1027], ["H", "2i", 0.4251, 0.1747, 0.1804], ["H", "2i", 0.4497, 0.442, 0.6788], ["H", "2i", 0.4154, 0.7613, 0.7676], ["H", "2i", 0.4487, 0.1405, 0.8873], ["H", "2i", 0.4638, 0.1189, 0.3911], ["O", "2i", 0.2988, 0.9606, 0.1173], ["N", "2i", 0.3035, 0.196, 0.8931]], "relaxed_in": "r²SCAN+rVV10", "starting_structure": "a measured one from the Crystallography Open Database"}, "values": {"filled_shells": {"C 2p": {"electrons_per_atom": 2.8, "centre_eV": -4.78, "lower_mark_eV": -8.8, "upper_mark_eV": -1.5}, "H 1s": {"electrons_per_atom": 0.7, "centre_eV": -5.22, "lower_mark_eV": -9.7, "upper_mark_eV": -2.6}, "O 2p": {"electrons_per_atom": 4.7, "centre_eV": -3.51, "lower_mark_eV": -7.0, "upper_mark_eV": -0.9}, "N 2p": {"electrons_per_atom": 3.7, "centre_eV": -5.95, "lower_mark_eV": -10.3, "upper_mark_eV": -0.9}}, "shares_within_0.3_eV_of_the_valence_band_top_percent": {"C 2p": 68, "N 2p": 18, "O 2p": 9, "H 1s": 5, "the rest": 1}, "shares_within_0.3_eV_of_the_conduction_band_bottom_percent": {"C 2p": 72, "O 2p": 12, "H 1s": 7, "N 2p": 2, "the rest": 6}, "shares_of_the_highest_filled_state_percent": {"C 2p": 65, "N 2p": 20, "O 2p": 10, "H 1s": 4, "the rest": 1}, "shares_of_the_lowest_empty_state_percent": {"C 2p": 72, "O 2p": 12, "H 1s": 8, "N 2p": 1, "the rest": 7}}, "ground_state": {"method": "r²SCAN+rVV10", "program": "our DFT code", "energy_above_hull_meV_per_atom": 104, "magnetic_order": "none"}, "notes_on_the_results": {"notes": ["What a shell has below the lowest energy that is counted, as in the 2s bands of N, O and F, is left out, so its count can be short. That limit may run through a band here, so the marks and centres of N 2p may depend on it.", "The remaining notes are on the crystal's structure and ground state.", "Its volume ends 8% smaller than in the measured structure from which it began. The calculation leaves out thermal and zero-point expansion."]}, "run_times": {"this_property": ["Our DFT code, r²SCAN+rVV10 single point with density of states (60 atoms, 48 k-points, 448-point k-mesh for the density of states): 2.7 min on 16 vCPUs (Intel Xeon)."]}}